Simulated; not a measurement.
{"formula": "VRu4Ga3", "space_group": "I4/mmm", "property": "electric field gradients and quadrupole couplings", "method": {"name": "r²SCAN", "program": "dft", "known_error": "In our tests on 74 crystals, 83 quadrupole couplings of various elements lay typically 10% from the measured ones, and within 25% four times in five, though small ones can be far off."}, "notes": ["The gradients are for atoms at rest. Vzz is the tensor's principal value of largest size. A coupling is the size of eQVzz/h, for the isotope's tabulated quadrupole moment Q (Stone, IAEA, INDC(NDS)-0833, 2021). A site's number counts its element's sites in the structure's order."], "caution": "Some of these results are doubtful; see the notes after them.", "values": {"sites": {"V": {"Vzz_1e21_V_per_m2": -0.84, "asymmetry": 0.0, "isotope": "51V", "quadrupole_coupling_size_MHz": 1.05, "highest_NQR_line_MHz": 0.226}, "Ru": {"Vzz_1e21_V_per_m2": 0.67, "asymmetry": 0.34, "isotope": "101Ru", "quadrupole_coupling_size_MHz": 7.42, "highest_NQR_line_MHz": 2.18}, "Ga1": {"Vzz_1e21_V_per_m2": 1.86, "asymmetry": 0.0, "Vzz_axis": "along c", "isotope": "69Ga", "quadrupole_coupling_size_MHz": 7.71, "highest_NQR_line_MHz": 3.85}, "Ga2": {"Vzz_1e21_V_per_m2": -1.0, "asymmetry": 0.0, "Vzz_axis": "along c", "isotope": "69Ga", "quadrupole_coupling_size_MHz": 4.14, "highest_NQR_line_MHz": 2.07}}}, "structure": {"cell": {"a": 4.237, "c": 11.938}, "sites": [["V", "2a", 0, 0, 0], ["Ru", "8g", 0, 0.5, 0.1253], ["Ga", "2b", 0, 0, 0.5], ["Ga", "4e", 0, 0, 0.2496]], "relaxed_in": "r²SCAN", "starting_structure": "a calculated one from the Alexandria database"}, "ground_state": {"method": "r²SCAN", "program": "dft", "energy_above_hull_meV_per_atom": 1, "magnetic_order": "none"}, "notes_on_the_results": {"notes": ["By Löwdin's projections, Ga1's p orbital along the axis of Vzz holds 0.72 electrons, and the two across it 0.82 each on average; Ga2's p orbital along the axis of Vzz holds 0.79 electrons, and the two across it 0.74 each on average. These counts move charge from anions to cations, so they compare only between sites with like neighbours, and to about 0.03 electron. In our tests an imbalance of under 0.2 electron followed the gradient poorly.", "At V and Ru, a coarser mesh of k-points may change the gradient by up to a quarter, or by 0.04 × 10²¹ V/m² where it is small."]}, "run_times": {"this_property": ["r²SCAN single point with electric field gradients (8 atoms, 4,000 k-points): 15 s on 16 vCPUs (AMD EPYC).", "r²SCAN single point with electric field gradients (8 atoms, 1,728 k-points): 26 s on 4 vCPUs (AMD EPYC).", "r²SCAN single point (8 atoms, 864 k-points): 20 s on 4 vCPUs (AMD EPYC).", "Together these used 7.1 vCPU-minutes."]}}